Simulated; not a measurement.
{"property": "capture of carriers at a defect's level", "host": "β-Si₃N₄", "formula": "Si3N4", "space_group": "P6_3/m", "defect": "Pt on a site of Si", "symbol": "Pt_Si", "level": "(+1/0)", "series": ["Capture at the levels of Pt_Si in β-Si₃N₄", "Capture at the (+1/0) level of Pt_Si in β-Si₃N₄, alone and with a neighbouring defect", "Capture at the (+1/0) level of defects on a site of Si in β-Si₃N₄", "Capture at the (+1/0) level of Pt on a cation's site, in several hosts"], "method": "Every value is calculated by DFT, and not measured, in our plane-wave PAW DFT code. Each is under its method's name: the screened hybrid HSE06; DD-r²SCAN, which is r²SCAN with a share of 1/ε∞ = 0.248 of unscreened exact exchange; the middle-range hybrid HISS; or plain r²SCAN, whose gap is too narrow. The cell has 168 sites, on r²SCAN's lattice, with one mean-value k-point and smooth cutoffs centred on 480 eV (HSE06 and HISS) and 570 eV (DD-r²SCAN and r²SCAN). Each charge's start came from a search of many sites, shapes and spins in r²SCAN and HSE06. HSE06 relaxed those starts. To find two states that a downhill path joins, one charge's structure is then given the other charge and relaxed. Each method relaxed both states at those spins, and followed each along the line through the minima, with closed shells kept unpolarised. Lower electronic states were searched for at both minima's structures, and not at the other points. The points take a looser SCF tolerance than the default, which moved a test's energy by under 0.2 meV. Where the carrier leaves its orbital on the defect, the difference of the two curves is extended as a straight line. Levels have Kumagai and Oba's correction (Phys. Rev. B 89, 195205), and count from that method's own band edges. The ions beyond the cell are added, as a second vibration that a point charge displaces, to the relaxation energies, Huang–Rhys factors, light, barriers and cross-sections. Cross-sections follow Alkauskas, Yan and Van de Walle (Phys. Rev. B 90, 075202), on each method's anharmonic curves. All take HSE06's electron–phonon coupling with the bands within 26 meV of the edge, uncorrected for the cell's charge, and a point charge's Sommerfeld factor at HSE06's harmonic mean mass. That analysis is by our own code. There is no spin–orbit coupling, dispersion term, vibrational entropy or narrowing of the gap by vibrations.", "lab_check": {"result": "This kind missed most of the marks that were set before it was compared with measurements. Only its levels passed. The figures are HSE06's, mostly for Si, Ge and GaN, and no gate oxide or silicon nitride was checked.", "levels": "Passed in HSE06 and DD-r²SCAN, and missed in the other two. 55 of 57 were found, and missed by 0.13 eV on average (10% of the gap), and by up to 0.67. DD-r²SCAN's missed by 0.13, HISS's by 0.18 and r²SCAN's by 0.28. Differences within a host missed by 0.14 eV, which is 90% of their mean size, though those over 0.2 eV had the right sign in 93% of pairs. The only three in oxides (Ga₂O₃ and ZnO) were all about 0.4 eV too shallow (34 to 71% of their depth). HSE06's gaps of GaN and AlN are 8% too narrow, and the other hybrids' 5 to 16% too wide. Oxides' gaps may be further off.", "relaxation_energies": "Missed. 20 were too large by 0.17 eV on average (53% of the measured mean), as an offset and not a factor, and the other hybrids' were larger still. In GaN about 0.07 eV of that comes from how the measured ones are defined. Changes within a host were good to 28%, and those over 0.1 eV had the right sign in 96% of pairs. Ten phonon energies were 37% too low, largely as they leave out the ions beyond the cell.", "light": "Missed. All 16 energies were too low, by 0.45 eV on average (17%; DD-r²SCAN's missed by 12% and HISS's by 11%) and by up to 1.3 in ZnO, though changes over 0.2 eV within a host all had the right sign. Ten widths in GaN were within 11% on average, but their order was unreliable.", "cross_sections": "Missed badly. 30 of 44 got a value. The 16 that release under three times their relaxation energy were off by a median factor of 10, and by up to 10⁵. The other 14 were off by a median factor of about 6,000, and by up to 10¹⁰ or more, nearly all too low, as were all 7 at attractive centres.", "barriers": "Missed. The cross-sections' own had a value for only 11, which missed by 0.02 eV on average, or as much as their size. Of the 16 classical barriers on the curves, 8 were under 0.1 eV, and the rest were 0.12 to 2.3 eV. So a high barrier or a small cross-section here doesn't show that the real capture is slow."}, "known_error": "A random sample, of 69 levels of 25 defects, was repeated in HSE06 in a cell about twice as large, at one k-point. In gaps over 2 eV the levels moved by 0.3% of the gap on average, the relaxation energies by 1.5% of their mean and the barriers by 5% of theirs. In narrower gaps those were 1.3%, 7% and 27%, the last mostly in a few cases. Cross-sections typically moved under twofold, but at worst by over 10⁵ (in Ge). By the later, fuller set of those repeats, about one in nine distances between the minima, and one in seven Huang–Rhys factors, moved by 10% or more. Searching 26 crossings in all coordinates changed their barriers by about 20% of their mean, and lowered 5 by over 0.1 eV. In a small cell, VASP's HSE06 repeated 172 sums of the two relaxation energies to 0.3% of their mean in the wider gaps, and to 0.5% in the narrower. In one more it ended in another electronic state, and was 55% higher. A barrier that rests on an extended curve is rough. Searching 47 defects again, with three times the random moves, found a state that was over 0.1 eV lower at 5 of their 154 stable charges (3%), all in oxides.", "definitions": "Q is the mass-weighted distance along the straight line from the higher charge's minimum (x = 0) to the lower's (x = 1). A charge's relaxation energy is its energy at the other's structure above its own minimum. Its phonon energy is from the cell's curvature along Q about that minimum, and its Huang–Rhys factor counts the phonons in its relaxation. A barrier on the curves is the least classical energy at which the two states meet, with the carrier at its band's edge. Tunnelling or a crossing off the line can make a real activation energy far lower, and a repulsive centre's field adds to it. Marcus's is (released − λ)²/4λ, for the mean relaxation energy λ, where the two are within twofold. A capture is inverted if it releases more than the final charge's relaxation energy. Light's energies are vertical ones, between the level and that band's edge. They're given where they lie in the gap and both charges keep the carrier on the defect, and don't show that it glows. A width is at half height, for a Gaussian. It takes one vibration along the line for all those in the cell, and so is narrower than they would give wherever soft and stiff ones both take part. A cross-section is for direct capture by many phonons alone, into one final structure, and is the coefficient over √(3kT/m), with the density-of-states mass. It leaves out capture through excited or hydrogen-like states, other vibrations, Auger capture and light, so a real one can be far larger. The carrier is taken to be in its band, though many oxides trap holes by themselves. A host's atom between the sites, with an empty site beside it, has sometimes just swung aside by about 1 Å, with its bonds whole. A small v is a vacancy.", "notes_with_values_in_HSE06_unless_they_name_another_method": ["Some of these results are doubtful; see the notes after them."], "band_gap_eV": {"HSE06": 5.77, "DD-r²SCAN": 6.95, "HISS": 6.62, "r²SCAN": 4.99}, "level_above_valence_band_eV": {"HSE06": 0.83, "DD-r²SCAN": 1.34, "HISS": 1.13, "r²SCAN": 0.49}, "distance_between_the_minima_u½Å": {"HSE06": 1.5, "DD-r²SCAN": 1.58, "HISS": 1.54, "r²SCAN": 1.5}, "longest_move_of_an_atom_Å": {"HSE06": 0.09, "DD-r²SCAN": 0.09, "HISS": 0.09, "r²SCAN": 0.08}, "part_of_each_relaxation_energy_from_ions_beyond_the_cell_eV": 0.21, "states": [{"charge": 1, "net_spin_μB": 1, "structure_in_HSE06": "One Pt lies 0.35 Å from a 4-fold site of Si, with 4 N at 1.84 to 2.00 Å.", "relaxation_energy_eV": {"HSE06": 0.58, "DD-r²SCAN": 0.62, "HISS": 0.64, "r²SCAN": 0.52}, "phonon_energy_meV": {"HSE06": 37, "DD-r²SCAN": 37, "HISS": 39, "r²SCAN": 34}, "Huang_Rhys_factor": {"HSE06": 12.0, "DD-r²SCAN": 13.0, "HISS": 13.0, "r²SCAN": 11.0}}, {"charge": 0, "net_spin_μB": 0, "structure_in_HSE06": "One Pt lies 0.43 Å from a 4-fold site of Si, with 5 N at 1.86 to 2.43 Å.", "relaxation_energy_eV": {"HSE06": 0.62, "DD-r²SCAN": 0.66, "HISS": 0.68, "r²SCAN": 0.57}, "phonon_energy_meV": {"HSE06": 40, "DD-r²SCAN": 39, "HISS": 41, "r²SCAN": 37}, "Huang_Rhys_factor": {"HSE06": 12.0, "DD-r²SCAN": 13.0, "HISS": 13.0, "r²SCAN": 11.0}}], "electron_capture": {"reaction": "Pt_Si(+1) + e⁻ → Pt_Si(0)", "centre": "attractive", "energy_released_eV": {"HSE06": 4.94, "DD-r²SCAN": 5.61, "HISS": 5.49, "r²SCAN": 4.5}, "barrier_rests_on_an_extended_curve_in": "HSE06, DD-r²SCAN, HISS and r²SCAN", "barrier_on_the_curves_eV": {"HSE06": "over 2.5", "DD-r²SCAN": "over 2.5", "HISS": "over 2.5", "r²SCAN": "over 2.5"}, "Marcus's_barrier_eV": {"HSE06": "over 2.5", "DD-r²SCAN": "over 2.5", "HISS": "over 2.5", "r²SCAN": "over 2.5"}, "emitted_light_eV": {"HSE06": 4.31, "DD-r²SCAN": 4.95, "HISS": 4.81, "r²SCAN": 3.94}, "its_width_at_0_K_eV": {"HSE06": 0.49, "DD-r²SCAN": 0.5, "HISS": 0.51, "r²SCAN": 0.47}, "absorbed_light_that_frees_the_carrier_eV": {"HSE06": 5.52, "DD-r²SCAN": 6.23, "HISS": 6.14}, "doubts_on_the_cross_section": "In HSE06 the capture releases over three times its relaxation energy, where one vibration gives far too little, and other routes usually take over. The coupling along the line is very weak, as it is where symmetry forbids it, so other vibrations, or a band just past the edge, may carry the capture. An attractive centre often captures much faster through its hydrogen-like states.", "direct_multiphonon_cross_section_at_300_K_cm²": {"HSE06": "under 1e-24", "DD-r²SCAN": "under 1e-24", "HISS": "under 1e-24", "r²SCAN": "under 1e-24"}, "in_HSE06": {"coupling_eV_per_u½Å": 0.0021, "coupling_taken_at": "Pt_Si(0)", "Sommerfeld_factor_at_300_K": 14.0}}, "hole_capture": {"reaction": "Pt_Si(0) + h⁺ → Pt_Si(+1)", "centre": "neutral", "energy_released_eV": {"HSE06": 0.83, "DD-r²SCAN": 1.34, "HISS": 1.13, "r²SCAN": 0.49}, "barrier_on_the_curves_eV": {"HSE06": 0.03, "r²SCAN": 0.0}, "Marcus's_barrier_eV": {"HSE06": 0.02, "DD-r²SCAN": 0.19, "HISS": 0.08, "r²SCAN": 0.0}, "emitted_light_eV": {"HSE06": 0.25, "DD-r²SCAN": 0.72, "HISS": 0.49}, "its_width_at_0_K_eV": {"DD-r²SCAN": 0.48}, "absorbed_light_that_frees_the_carrier_eV": {"HSE06": 1.46, "DD-r²SCAN": 2.0, "HISS": 1.81, "r²SCAN": 1.05}, "doubts_on_the_cross_section": "With the coupling at Pt_Si(0) instead, HSE06 gives 6.7e-17 cm².", "direct_multiphonon_cross_section_at_300_K_cm²": {"HSE06": 9.4e-16, "DD-r²SCAN": 3.8e-17, "HISS": 2.6e-16, "r²SCAN": 1.7e-15}, "its_range_among_the_hybrids_in_decades": 1.4, "in_HSE06": {"coupling_eV_per_u½Å": 0.016, "coupling_taken_at": "Pt_Si(+1)", "Sommerfeld_factor_at_300_K": 1.0, "coefficient_at_300_K_cm³_per_s": 1.1e-08, "cross_section_cm²": {"150 K": 1.2e-15, "450 K": 8.3e-16}, "its_activation_energy_near_300_K_eV": -0.01}}, "agreement_between_methods": {"the_level_lies": {"in the gap's lower half": "HSE06, DD-r²SCAN, HISS and r²SCAN"}, "the_lower_barrier_on_the_curves_is": {"the hole's": "HSE06, DD-r²SCAN, HISS and r²SCAN"}, "the_electron's_capture_is": {"inverted": "HSE06, DD-r²SCAN, HISS and r²SCAN"}, "the_hole's_capture_is": {"inverted": "HSE06, DD-r²SCAN and HISS", "not inverted": "r²SCAN"}, "range_of_λ_among_the_hybrids_as_percent_of_its_mean": 9}, "atoms_in_HSE06": {"orbital_that_takes_the_carrier": "By Löwdin's projections at x = 0.5 and one k-point, which can make like atoms differ, it has 36% on Pt1 (mostly d), 14% on N1 (mostly p), 12% on N3 (mostly p), 12% on N2 (mostly p) and 9% on N4 (mostly p), and 2% on the half of the atoms that is furthest from the defect.", "bonds_and_near_distances_that_change_most_Å_from_+1_to_0": ["N5–Pt1 2.506 → 2.427", "N4–Pt1 2.001 → 2.054", "N2–Pt1 1.964 → 2.010", "N3–Pt1 1.965 → 2.010", "Si1–N1 1.745 → 1.700", "N2–Si2 1.717 → 1.680"], "columns": "atom | place at x = 0, in Å from the defect's middle | move to x = 1, in Å | moments at x = 0 and 1, in μB | Bader charges likewise", "nearest_atoms": ["Pt1 | 0.00 0.00 0.00 | 0.03 -0.07 0.00 | 0.41 0.00 | 1.27 1.13", "N1 | -0.52 -1.77 0.00 | -0.05 -0.07 0.00 | 0.08 0.00 | -1.68 -1.84", "N2 | 0.60 0.98 1.59 | 0.00 0.06 -0.02 | 0.12 0.00 | -1.83 -1.96", "N3 | 0.60 0.98 -1.59 | 0.00 0.06 0.02 | 0.12 0.00 | -1.83 -1.96", "N4 | -1.81 0.84 0.00 | -0.01 -0.03 0.00 | 0.08 0.00 | -1.83 -1.95", "N5 | 2.14 -1.31 0.00 | -0.02 -0.01 0.00 | 0.01 0.00 | -2.23 -2.23", "Si1 | -2.20 -2.26 0.00 | -0.01 -0.02 0.00 | 0.01 0.00 | 3.20 3.20", "Si2 | 2.07 1.87 1.47 | -0.02 0.02 0.00 | 0.02 0.00 | 3.19 3.19", "N6 | -1.93 -3.95 0.00 | -0.07 -0.04 0.00 | 0.02 0.00 | -2.38 -2.40"]}, "curves_in_HSE06": {"columns": "x | Q in u½Å | the cell's energy in eV above its own minimum, of Pt_Si(+1) | of Pt_Si(0). Brackets mark a point that the curve leaves out, as one charge's electrons are changing their state there or before it, and a dash one that wasn't obtained.", "points": ["-3.41 | -5.13 | 3.242 | –", "-1.96 | -2.95 | 1.240 | (3.186)", "-1.27 | -1.92 | 0.595 | 2.071", "-0.61 | -0.92 | 0.138 | 1.063", "0.00 | 0.00 | 0.000 | 0.418", "0.25 | 0.38 | 0.023 | 0.237", "0.50 | 0.75 | 0.094 | 0.106", "0.75 | 1.13 | 0.211 | 0.027", "1.00 | 1.50 | 0.376 | 0.000", "1.57 | 2.37 | 0.925 | 0.143", "2.17 | 3.27 | (1.651) | 0.603", "2.79 | 4.19 | – | 1.401", "3.43 | 5.16 | – | 2.598"]}, "host_crystal": {"primitive_cell_Å": ["0.0000 0.0000 -2.9061", "3.8027 -6.5865 0.0000", "-7.6055 0.0000 0.0000"], "supercell_matrix": [[0, 2, 1], [0, 1, -1], [-4, -1, 0]], "nearest_image_Å": 13.2, "means_over_directions_in_r²SCAN": {"optical_permittivity": 4.02, "static_permittivity": 7.75, "mean_longitudinal_optical_phonon_meV": 130}, "masses_of_one_band_and_valley_in_HSE06": {"electron": {"density_of_states": 0.71, "harmonic_mean": 0.47}, "hole": {"density_of_states": 1.0, "harmonic_mean": 0.96}}}, "notes_on_the_results": {"notes_with_values_in_HSE06_unless_they_name_another_method": ["At the other charge's structure Pt_Si(0) has a lower electronic state than the one whose values are given: by 0.09 eV in DD-r²SCAN (net spin 0 μB)."]}, "run_times": ["HSE06 relaxation and search for lower electronic states in our DFT code, 3 runs (168 atoms): 22 to 24 s each on one H200.", "HSE06 in our DFT code: both charges' relaxations, the points of both curves, and the searches for lower electronic states (168 atoms): 220 s on one H200.", "HSE06 relaxation of the perfect supercell, and band edges in the primitive cell, in our DFT code (168 atoms): 27 s on one H200.", "HSE06 electron–phonon couplings with the band edges in our DFT code (168 atoms): 87 s on one H200.", "DD-r²SCAN in our DFT code: both charges' relaxations, the points of both curves, and the searches for lower electronic states (168 atoms): 317 s on one H200.", "DD-r²SCAN relaxation of the perfect supercell, and band edges in the primitive cell, in our DFT code (168 atoms): 15 s on one H200.", "HISS in our DFT code: both charges' relaxations, the points of both curves, and the searches for lower electronic states (168 atoms): 256 s on one H200.", "HISS relaxation of the perfect supercell, and band edges in the primitive cell, in our DFT code (168 atoms): 37 s on one H200.", "r²SCAN in our DFT code: both charges' relaxations, the points of both curves, and the searches for lower electronic states (168 atoms): 811 s on 32 vCPUs (AMD EPYC).", "r²SCAN relaxation of the perfect supercell, and band edges in the primitive cell, in our DFT code (168 atoms): 10 s on 32 vCPUs (AMD EPYC)."]}